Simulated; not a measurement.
{"formula": "HfZrCoNi", "space_group": "F-43m", "property": "magnetocrystalline anisotropy and orbital moments", "method": {"name": "r²SCAN with spin–orbit coupling, by second variation with a local stand-in for r²SCAN's exchange–correlation kernel in the spins' response", "program": "dft", "known_error": "We haven't tested its orbital moments against measurements."}, "notes": ["Orbital moments are means over a site's atoms, within atomic spheres, in second variation, and positive where parallel to the atom's spin.", "The finest k-mesh has 512 points, with 48 empty bands and a smearing of 0.1 eV.", "The remaining notes are on the crystal's structure and ground state.", "r²SCAN puts the magnetic metals Cr, Fe and Co too low in energy beside many of their compounds, so one that has been made can seem unstable, most of all where that element is among its competing phases.", "r²SCAN can give a metal moments that are too large, or that the real one lacks, and can choose the wrong order."], "values": {"anisotropy_constant_MJ_per_m3": null, "orbital_moments_μB": {"spins along a": {"Hf": -0.008, "Zr": -0.015, "Co": 0.059, "Ni": 0.034}}}, "structure": {"cell": {"a": 6.367}, "sites": [["Hf", "4a", 0, 0, 0], ["Zr", "4b", 0.5, 0.5, 0.5], ["Co", "4c", 0.25, 0.25, 0.25], ["Ni", "4d", 0.75, 0.75, 0.75]], "relaxed_in": "r²SCAN", "starting_structure": "a calculated one from the Alexandria database"}, "ground_state": {"method": "r²SCAN", "program": "dft", "energy_above_hull_meV_per_atom": 100, "magnetic_order": "ferrimagnetic"}, "notes_on_the_results": {"notes": ["Spin–orbit coupling is added to the collinear state by second variation. In r²SCAN the spin moments within atomic spheres are Hf −0.17, Zr −0.19, Co 1.42, Ni −0.43 μB.", "The crystal and its order are cubic, so to second order in the coupling no direction is favoured. The fourth-order constant that is left isn't calculated. In a metal it is usually some hundredths of a MJ/m³, but can be much more where an atom has a large orbital moment."]}, "run_times": {"this_property": ["r²SCAN single point with force-theorem magnetic anisotropy (4 atoms, 8×8×8 k-mesh, spin-polarised): 43 s on 4 vCPUs (Intel Xeon)."]}}